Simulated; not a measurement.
{"formula": "Ca2Mg3Ir2Ga", "space_group": "Cm", "property": "Mössbauer parameters", "of": {"nucleus": "193Ir"}, "method": {"name": "r²SCAN", "program": "dft", "known_error": "These runs use's own PAW data, which differ from the ground state's."}, "notes": ["Spin–orbit coupling is left out, which can move the gradients at and beside Ir. In our tests it moved some heavy elements' by next to nothing, and Bi's in Bi₂Se₃ by over half."], "structure": {"cell": {"a": 10.432, "b": 4.215, "c": 7.767, "beta": 91.33}, "sites": [["Ca", "2a", 0, 0, 0], ["Ca", "2a", 0.1171, 0, 0.5228], ["Mg", "2a", 0.3931, 0, 0.3147], ["Mg", "2a", 0.4019, 0, 0.6952], ["Mg", "2a", 0.7182, 0, 0.1935], ["Ir", "2a", 0.2804, 0, 0.989], ["Ir", "2a", 0.8242, 0, 0.5167], ["Ga", "2a", 0.7257, 0, 0.8165]], "relaxed_in": "r²SCAN", "starting_structure": "a calculated one from the Open Quantum Materials Database"}, "values": {"sites": {"Ir1": {"isomer_shift_mm_per_s": 1.28, "quadrupole_splitting_mm_per_s": 1.23, "Vzz_1e21_V_per_m2": 7.94, "asymmetry": 0.19, "Vzz_axis": "at 89° to its shortest bond (to Ga)"}, "Ir2": {"isomer_shift_mm_per_s": 1.39, "quadrupole_splitting_mm_per_s": -1.12, "Vzz_1e21_V_per_m2": -6.89, "asymmetry": 0.58, "Vzz_axis": "at 15° to its shortest bond (to Ga)"}}, "mean_isomer_shift_mm_per_s": 1.33}, "ground_state": {"method": "r²SCAN", "program": "dft", "energy_above_hull_meV_per_atom": 37, "magnetic_order": "none"}, "notes_on_the_results": {"notes": ["The parameters are for atoms at rest. Velocities are for the γ ray of 73 keV. The splitting has the sign of eQVzz, for the ground level's tabulated quadrupole moment Q of +751 mb (Stone, IAEA, INDC(NDS)-0833, 2021). A site's number counts its element's sites in the structure's order.", "By Löwdin's projections in the DFT code, Ir1's d orbitals hold 8.52 electrons, and dxy + dx²−y² − (dxz + dyz)/2 − dz² is −0.10, with z along the axis of Vzz; Ir2's d orbitals hold 8.63 electrons, and dxy + dx²−y² − (dxz + dyz)/2 − dz² is +0.10, with z along the axis of Vzz. These counts move charge from anions to cations, so they compare only between sites with like neighbours, and to about 0.03 electron. A positive imbalance makes Vzz more positive, but uneven p orbitals, which aren't counted, often outweigh it.", "The isomer shift is against Ir metal, from the density at the nucleus by a straight line that is fitted to the measured shifts of 7 sites. So few sites make the known error itself unsure, and five of them are complex ions, which we calculated in salts of our own choice."]}, "run_times": {"this_property": ["r²SCAN single point with electric field gradients (8 atoms, 2,400 k-points): 48 s on 16 vCPUs (AMD EPYC).", "r²SCAN single point with electric field gradients on a coarser k-mesh as a check (8 atoms, 1,080 k-points): 2.7 min on 4 vCPUs (Intel Xeon).", "r²SCAN single point (8 atoms, 540 k-points): 20 s on 16 vCPUs (AMD EPYC).", "Together these used 29 vCPU-minutes."]}}